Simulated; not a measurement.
{"step": "Al(CH3)2Cl* → Al(CH3)Cl* + CH3*", "covered_by": "Me-amd*, 4 in the cell, or 2.5 a nm²", "abbreviations": {"Me-amd": "N,N'-dimethylacetamidinate, C4H9N2"}, "face": "RuAl(100)", "about": "Part of a network of reactions for the thermal atomic layer deposition of RuAl on itself. The slab was cut from the crystal at rev-vdW-DF2's lattice (a = 2.993 Å), and is 8.8 Å thick, with its lowest 57% of atoms held and Al outermost. In rev-vdW-DF2 it had the lowest surface energy of 8 endings of 5 low-index faces that aren't polar, each in its smallest cell, at chemical potentials midway between those of the film's equilibria with its two neighbouring solids. In rev-vdW-DF2's tests of this slab with Cl, CO and an adatom, a finer k-mesh than the energies' moved an energy of adsorption by up to 0.02 eV (0.9%), a wider cell (where the site was the same) by 0.02 eV (0.9%), and more held layers by 0.02 eV (1.2%), where the percentages are of those energies' mean size.", "method": "Plane-wave PAW DFT in our DFT code. rev-vdW-DF2 made the structures and vibrations, from starts that learned potentials proposed, and r²SCAN+rVV10, optB88-vdW and RPBE are single points on those structures. optB88-vdW is close kin to rev-vdW-DF2, so their agreement shows little. RPBE has no dispersion, so it binds large fragments too weakly, to the slab and to each other. A star marks what is adsorbed. Energies are electronic, with no zero-point energy unless they say so. PET-MAD ran with D3 dispersion. The slab is Al72Ru54, with its lowest 72 atoms held, in a cell of 1.61 nm² by 27.5 Å, with a dipole correction. Its k-mesh is 2×2 shifted for structures and 3×3 for energies, which are extrapolated from a Gaussian smearing of 0.2 eV. Each energy had a search for lower electronic states. rev-vdW-DF2's also tested for a magnet, and the other methods have spin only where it found one. In a bond or a structure the slab's atoms are marked (s) and the layer's (l), and z is from the slab's highest atom under the layer alone. Atoms count as bonded within 1.22 times the sum of their covalent radii plus 0.1 Å, and hollows of different stacking aren't told apart. Wavenumbers are with the slab held still, so by the reduced mass the stretch of a bond to one of its atoms is too low, by up to about half where that atom is much the lighter. The layer is held still too, so the stretch of a heavy atom's bond to one of its light atoms can be several times too low. The layer's copies are spectators, and whatever the equation names is added to them. Every structure has that same count, which stay whole on the slab but are arranged anew, and its energy is taken against the layer alone, as its own search arranged it, which needn't be the lowest way. What is added can squeeze the spectators into the rest of a small cell, which can cost more than on a wide face at this coverage. Only a metal atom that is added, bare or in a complex, may bond to spectators, and not if one of its ligands is their like. Any other bond to one counts as another species, and so as another step. Whether such a layer would form, or last at a process's temperature, isn't tested here. Each reactant and product is at its lowest found, in a cell of its own with the whole layer. But Al(CH3)2Cl* was sought by landing the free molecule, so a lower form may lie behind a barrier. A path may pass through such a form, and the values still count from the given one.", "the_layer_alone_in_rev-vdW-DF2": {"copies_by_their_bonds": {"N to 1 Al (×2)": 4}}, "search": "The learned potential PET-MAD began 18 scans and 40 guesses with the bonds half made, tried tops in 80 further arrangements of the spectators, and refined the lowest. DFT tried 3 of its lowest paths, and a lower one may exist. Moves between sites, of the spectators too, are taken to be faster than the step.", "known_errors": ["Against 15 barriers of small molecules on Ru, Rh, Ir and NiAl, derived from measurements (three are those of functionals that match molecular beams, one of them RPBE), the mean absolute error was 0.41 eV (46% of the mean size) in rev-vdW-DF2, 0.50 (55%) in r²SCAN+rVV10, 0.35 (39%) in optB88-vdW and 0.16 (18%) in RPBE. On average rev-vdW-DF2 put the 7 from the gas 0.56 eV (77%) too low, the 5 splittings on the surface 0.29 eV (31%) too low and the 3 recombinations 0.28 eV (22%) too high. In rev-vdW-DF2, 29 differences between them of over 0.2 eV (0.87 on average) were 58% off, and 86% had the right sign. So rev-vdW-DF2 missed our pass mark (0.2 eV and 25%, with differences under 50% off and 85% right in sign). RPBE met it. Trends between faces are barely tested. No measured case had a halogen, a precursor or a large ligand, or was on Mo or a silicide.", "In all 26 whole reactions that were checked against tabulated enthalpies (of metal halides, carbonyls and RuO₄), all four methods put the way from the gaseous precursor to the film too far uphill, by a mean 1.6 to 1.9 eV a molecule (47% to 57% of the mean size). Their spread doesn't show this error, and how it's shared among the steps is unknown.", "That check is of clean faces. Among spectators only two values were checked, water's binding among O on Ru and CO's barrier to burning among O on Rh (with 0.44 of a layer, against the measured 0.5), and the mean absolute error was 0.18 eV (20% of the mean size) in rev-vdW-DF2, 0.33 (37%) in r²SCAN+rVV10, 0.18 (21%) in optB88-vdW and 0.27 (30%) in RPBE. These are too few for a pass.", "A lower arrangement may exist. A fragment that is no step's reactant has seldom had such a start.", "Of 161 random states and tops on covered faces, a search twice as long from another seed found one lower by over 0.1 eV for 29 (18%), by 1.12 eV at most, and only a higher one for 25. It found one for 1 of the 2 that had none.", "In 14 random cases with no spin in the narrower cells, VASP's r²SCAN+rVV10 gave the saddles' heights over their two ends within 0.008 eV of this program's on average (1.0% of their mean size), and 0.04 eV at worst."], "outcome": "The top is a saddle that was converged on DFT's forces, with a negative curvature along its mode. DFT relaxations from its two sides gave the structures before and after it. Those could stop at 0.05 eV/Å, so either may be a shelf and no true minimum.", "top_above_the_reactants_eV": {"covered": {"rev-vdW-DF2": 0.87, "r²SCAN+rVV10": 1.05, "optB88-vdW": 0.83, "RPBE": 0.77, "range": "0.28 eV, 32% of their mean size (0.22 eV without RPBE)"}, "clean": {"rev-vdW-DF2": 0.88, "r²SCAN+rVV10": 1.2, "optB88-vdW": 0.81, "RPBE": 0.79}}, "top_above_the_free_molecule_eV": {"covered": {"rev-vdW-DF2": -0.54, "r²SCAN+rVV10": -0.61, "optB88-vdW": -0.67, "RPBE": 1.41, "range": "2.08 eV, 258% of their mean size (0.13 eV without RPBE)", "signs": "differ, but only by RPBE's"}, "clean": {"rev-vdW-DF2": -0.9, "r²SCAN+rVV10": -0.75, "optB88-vdW": -0.98, "RPBE": -0.1}}, "rise_of_the_top_from_the_clean_face_eV": {"rev-vdW-DF2": 0.36, "r²SCAN+rVV10": 0.14, "optB88-vdW": 0.31, "RPBE": 1.51, "range": "1.37 eV, 236% of their mean size (0.22 eV without RPBE)", "signs": "agree"}, "rates": {"about": "By transition-state theory, at kT/h over the highest in free energy of the top and the two sides, with no tunnelling, diffusion or count of equivalent paths. Where two fragments meet, a constant is per site, and is to be multiplied by both coverages. The adsorbate's atoms vibrate harmonically on a rigid slab, with imaginary modes and those under 50 cm⁻¹ raised to that, which understates the entropy of what is loosely bound. They leave out the layer's own vibrations and the entropy of its arrangements. The products apart have no energy here, so no rise to them is counted.", "°C": [200, 300, 400], "forward": {"rev-vdW-DF2_zero_point_change_to_the_top_eV": -0.04, "rev-vdW-DF2_prefactor_over_the_top_at_300_°C_per_s": "6.4e+12", "log10_rate_constant_per_s": {"rev-vdW-DF2": [3.9, 5.5, 6.6], "r²SCAN+rVV10": [2.0, 3.9, 5.3], "optB88-vdW": [4.3, 5.9, 6.9], "RPBE": [5.0, 6.4, 7.4], "range": [3.0, 2.5, 2.1], "range_without_RPBE": [2.3, 2.0, 1.6]}}, "from_the_gas": {"about": "Of an ideal gas that is trapped at every collision, and then either leaves or takes this step, on 15 sites a nm². It assumes a free way to where the path begins, which may be a ready hole in the layer, so the real chance may be orders of magnitude lower.", "collisions_per_site_and_s_at_10_Pa": [8400.0, 7600.0, 7000.0], "log10_chance_per_collision_if_the_way_in_is_free": {"rev-vdW-DF2": [-1.4, -2.2, -2.8], "r²SCAN+rVV10": [-0.7, -1.6, -2.3], "optB88-vdW": [-0.3, -1.1, -1.8], "RPBE": [-22.1, -19.3, -17.4], "range": [21.8, 18.2, 15.6], "range_without_RPBE": [1.1, 1.1, 1.0]}}}, "in_rev-vdW-DF2": {"apart": {"Al(CH3)2Cl*": "Al to 4 Al and 1 Ru; C to 1 Al; Cl to 1 Al", "CH3*": "C to 1 Al"}, "along_the_path": {"before": {"eV_against_the_top_on_the_structures_mesh": -0.82, "parting_Al1–C2_Å": 2.15, "bonded": "Al to 4 Al and 1 Ru; C to 1 Al; Cl to 1 Al"}, "top": {"eV_against_the_top_on_the_structures_mesh": 0.0, "parting_Al1–C2_Å": 3.57, "bonded": "Al to 4 Al and 1 Ru; C to 2 Al; Cl to 1 Al"}, "after": {"eV_against_the_top_on_the_structures_mesh": -0.34, "parting_Al1–C2_Å": 4.14, "bonded": "Al to 4 Al and 1 Ru; C to 1 Al; Cl to 1 Al"}}, "at_the_top": {"bonds_to_the_slab_Å": {"Al1–Ru(s)": [2.4], "Al1–Al(s)": [2.83, 2.84, 2.9, 2.9], "C2–Al(s)": [2.25, 2.35], "Cl10–Al(s)": [2.53]}, "own_bonds_Å": {"Al1–C6": 1.99, "Al1–Cl10": 2.31}, "bader_charge_e": -0.54, "bader_charges_e": {"Al1": 1.88, "C2": -0.78, "C6": -0.69, "Cl10": -0.88}, "work_function_eV": {"the_layer_alone": 2.05, "with_it": 2.38}, "wavenumbers_cm-1": "192i 100 113 141 153 172 178 218 257 293 309 319 336 367 577 608 610 664 1127 1152 1380 1390 1398 1402 2877 2917 2933 2984 3007 3022", "to_the_nearest_spectators_Å": ["H4–H(l) 2.37", "Cl10–H(l) 2.79", "Al1–H(l) 3.12"], "structure_Å": "Al1 0.00 0.00 1.57; C2 -3.34 -1.23 1.84; H3 -2.68 -1.99 2.28; H4 -4.37 -1.42 2.18; H5 -3.10 -0.27 2.33; C6 0.12 0.99 3.28; H7 0.25 2.08 3.18; H8 0.97 0.60 3.86; H9 -0.79 0.81 3.88; Cl10 -0.05 -2.13 2.48; Ru(s) -0.08 -0.02 -0.83; Al(s) -0.03 -2.33 -0.04; Al(s) 0.01 2.32 -0.17; Al(s) 2.26 0.01 -0.16; Al(s) -2.43 -0.12 -0.01; Al(s) -4.19 -2.02 -0.09; H(l) -5.67 -3.09 3.25; H(l) 2.61 -2.87 2.06; H(l) 2.84 1.14 2.15"}}, "notes": ["Some of the clean face's values are from a cell of another width.", "In RPBE the reactant lies above the free molecule at this structure, so barriers and rates from that state mean little there."], "doubts": ["The barrier to getting through the layer from the gas has no estimate here, and may be what limits this step."], "run_times": ["a search for a fragment's layers with the learned potential PET-MAD (246 atoms): 6,100 s on 16 vCPUs (AMD EPYC).", "anneals by molecular dynamics, and relaxations with a learned potential, and not DFT (186 atoms): 142 s on one shared H100.", "relaxations with a learned potential, and not DFT (186 atoms): 2 s on one shared H100.", "rev-vdW-DF2 relaxation of a slab in our DFT code, 5 runs (186 atoms): 394 to 975 s each on 16 vCPUs (AMD EPYC, Intel Xeon).", "rev-vdW-DF2 single point on a slab in our DFT code, with a search for lower electronic states, 4 runs (186 to 196 atoms): 67 to 484 s each on 16 vCPUs (AMD EPYC, Intel Xeon).", "a search for a fragment's poses with the learned potential PET-MAD (136 atoms): 870 s on 16 vCPUs (AMD EPYC).", "a search for a step's saddles with the learned potential PET-MAD, 2 runs (136 to 196 atoms): 2,246 to 5,081 s each on 16 vCPUs (AMD EPYC, Intel Xeon).", "a search for a fragment's poses among spectators with the learned potential PET-MAD (196 atoms): 3,508 s on 16 vCPUs (Intel Xeon).", "rev-vdW-DF2 search for a saddle and its ends in our DFT code, with the learned potential PET-MAD choosing the steps (196 atoms): 1,826 s on 16 vCPUs (AMD EPYC).", "r²SCAN+rVV10 single point on a slab in our DFT code, with a search for lower electronic states, 2 runs (186 to 196 atoms): 220 to 455 s each on 16 vCPUs (AMD EPYC, Intel Xeon).", "optB88-vdW single point on a slab in our DFT code, with a search for lower electronic states, 2 runs (186 to 196 atoms): 156 to 398 s each on 16 vCPUs (Intel Xeon).", "RPBE single point on a slab in our DFT code, with a search for lower electronic states, 2 runs (186 to 196 atoms): 109 to 143 s each on 16 vCPUs (Intel Xeon).", "rev-vdW-DF2 force constants of an adsorbate by finite differences in our DFT code, 2 runs (196 atoms): 916 to 2,398 s each on 16 vCPUs (AMD EPYC, Intel Xeon)."]}